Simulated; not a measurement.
{"formula": "LaGaSb2", "space_group": "P6/mmm", "property": "relaxed structure and formation energy", "method": {"name": "r²SCAN+rVV10", "program": "dft"}, "notes": ["A learned potential took the relaxation's first steps, and DFT finished it. No distortion of lower symmetry was looked for, except any that an order of spins or orbitals brings, so the crystal may be unstable against one.", "The values with spin–orbit coupling rest on a further run, with no atom moved. All the others leave it out.", "The hull is built from a list of measured and predicted phases of these elements, in the same method. Most of those were relaxed by a learned potential and then loosely by DFT, which in a few left the potential's cell as it was.", "The states at the Fermi level are averaged over about 0.1 eV.", "A label such as Sb1 counts that element's sites, in the structure's order.", "The formation energy is relative to double hcp La, α-Ga and rhombohedral Sb."], "structure": {"cell": {"a": 13.395, "c": 4.217}, "sites": [["La", "6l", 0.2263, 0.4526, 0], ["Ga", "6j", 0.1839, 0, 0], ["Sb", "1b", 0, 0, 0.5], ["Sb", "2d", "1/3", "2/3", 0.5], ["Sb", "3f", 0.5, 0, 0], ["Sb", "6k", 0.329, 0, 0.5]], "relaxed_in": "r²SCAN+rVV10", "before_relaxation": {"source": "a guess, made by putting other elements into another crystal's structure, and relaxing or resizing it with learned potentials", "space_group": "P6/mmm", "cell": {"a": 13.425, "c": 4.276}, "sites": [["La", "6l", 0.2255, 0.451, 0], ["Ga", "6j", 0.1841, 0, 0], ["Sb", "1b", 0, 0, 0.5], ["Sb", "2d", "1/3", "2/3", 0.5], ["Sb", "3f", 0.5, 0, 0], ["Sb", "6k", 0.329, 0, 0.5]]}}, "values": {"formation_energy_eV_per_atom": -0.826, "energy_above_hull_meV_per_atom": 37, "cohesive_energy_eV_per_atom": 4.04, "band_gap_eV": 0.0, "states_at_fermi_level_per_eV_per_atom": 0.24, "unenhanced_sommerfeld_coefficient_mJ_per_K2_per_mol_of_atoms": 0.57, "density_g_per_cm3": 6.87, "volume_Å3_per_atom": 27.3, "magnetic_order": "none", "formation_energy_with_spin_orbit_eV_per_atom": -0.829, "band_gap_with_spin_orbit_eV": 0.0, "states_at_fermi_level_with_spin_orbit_per_eV_per_atom": 0.24, "dimensions_of_bonding": 3, "is_polar": false, "nearest_neighbours_Å": {"Ga–Ga": 2.46, "Ga–Sb": 2.87, "Sb–Sb": 3.11, "La–Sb": 3.26}, "neighbours": {"La": "8 Sb (2 at 3.26, 4 at 3.37 and 2 at 3.39 Å) and 2 Ga at 3.35 Å", "Ga": "2 Ga at 2.46 Å (120° apart), 4 Sb (2 at 2.87 and 2 at 3.24 Å) and 2 La at 3.35 Å", "Sb1": "12 Ga at 3.24 Å", "Sb2": "6 La at 3.26 Å [trigonal prism]", "Sb3": "4 Sb at 3.11 Å and 4 La at 3.39 Å", "Sb4": "2 Ga at 2.87 Å, 2 Sb at 3.11 Å and 4 La at 3.37 Å"}, "lowest_mixture_of_other_formulas": [{"formula": "GaSb", "space_group": "F-43m", "share_of_atoms": 0.5, "formation_energy_eV_per_atom": -0.206, "structure_is_from": "the Materials Project"}, {"formula": "LaSb", "space_group": "Fm-3m", "share_of_atoms": 0.5, "formation_energy_eV_per_atom": -1.52, "structure_is_from": "the Materials Project"}], "energy_above_that_mixture_meV_per_atom": 37}, "notes_on_the_results": {"notes": ["Another structure of this formula, one from the Materials Project in space group C222_1, lies 1 meV per atom below the crystal, which counts as a tie, and has nearly the same volume.", "The relaxed crystal is itself among the listed phases, one built by analogy with a form of LaGaBi₂.", "No moments survive from a start with parallel spins."], "on_the_method": {"known_error": "On compounds with a large volume per atom in our tests, it missed measured formation enthalpies by 0.06 eV per atom and volumes by 1.7% on average. Its competing phases and elements may have used any of our builds. Put on one zero, their energies agreed within 0.13 meV per atom in nine of ten, but about one magnetic run in fifty ended in another state."}}, "run_times": {"relaxation_and_ground_state": ["The learned potential PET-MAD, first guess at the structure, which DFT may not use (24 atoms): 15 s on 4 vCPUs (AMD EPYC).", "r²SCAN+rVV10 single point (24 atoms, 24 k-points, spin-polarised): 53 s on 4 vCPUs (Intel Xeon).", "r²SCAN+rVV10 single point, 2 runs (24 atoms, 81 k-points, light settings): 11 s and 15 s (spin-polarised) on 16 vCPUs (Intel Xeon).", "r²SCAN+rVV10 relaxation, 2 runs (24 atoms): 27 s (81 k-points, 6 steps) and 34 s (192 k-points, 4 steps) on 16 vCPUs.", "r²SCAN+rVV10 single point with band energies (24 atoms, 90 k-points, bands at 65 k-points): 37 s on 16 vCPUs (Intel Xeon).", "r²SCAN+rVV10 single point with density of states (24 atoms, 63 k-points, 504-point k-mesh for the density of states): 47 s on 16 vCPUs (Intel Xeon).", "r²SCAN+rVV10+SOC single point with density of states (24 atoms, 63 k-points, 504-point k-mesh for the density of states): 3.0 min on 16 vCPUs (Intel Xeon).", "Together these used 99 vCPU-minutes."]}}